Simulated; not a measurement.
{"formula": "Mg4TeSe2S", "space_group": "P-4m2", "property": "vacancy", "of": {"defect": "Mg vacancy", "site": ["Mg", "2g", 0, 0.5, 0.1467], "charge": 0}, "method": {"name": "r²SCAN+rVV10 supercell, relaxed in a fixed cell", "program": "dft", "known_error": "In 25 pure metals the vacancy's energy was 0.3 eV from the measured one on average and up to 1.1 eV off, and five vacancies other than O's in compounds with a gap were 0.2 to 1.1 eV too low; no alloy or metallic compound was checked, and of magnetic compounds only two oxides, whose O vacancies were 0.3 and 0.9 eV too high."}, "notes": ["It is in a supercell of 64 atoms that repeats every 12.0 Å.", "In the compound the chemical potential of Mg is at most its element's, and wherever it is lower, the vacancy costs less by as much.", "Only the neutral defect was calculated, though in a crystal with a gap a charged one may cost less.", "An element's sites are numbered in the order in which the structure lists them.", "The values leave out spin–orbit coupling.", "The remaining notes are on the crystal's structure and ground state.", "The gap in r²SCAN+rVV10 is typically 20 to 30% too narrow, by our tests."], "structure": {"cell": {"a": 4.259, "c": 11.794}, "sites": [["Mg", "2g", 0, 0.5, 0.1467], ["Mg", "2g", 0, 0.5, 0.6077], ["Te", "1a", 0, 0, 0], ["Se", "2f", 0.5, 0.5, 0.2702], ["S", "1d", 0, 0, 0.5]], "relaxed_in": "r²SCAN+rVV10", "starting_structure": "a calculated one, made by putting other elements into a structure from the Materials Project or the Crystallography Open Database and relaxing it with the learned potential PET-OMat"}, "values": {"formation_energy_with_its_atom_put_in_its_element_eV": 4.15, "element_as": "hcp Mg (space group P6_3/mmc)", "change_of_net_moment_muB": 0.0}, "ground_state": {"method": "r²SCAN+rVV10", "program": "dft", "energy_above_hull_meV_per_atom": 48, "magnetic_order": "none"}, "notes_on_the_results": {"notes": ["Of the sites that DFT relaxed, the cheapest is Mg1. With no atom moved, it would take 4.99 eV in a run without spin, and perhaps far less with spin. In the unrelaxed cell, electrons or holes crowd the bands, for which our own rough estimate has taken 0.15 eV off. Without such corrections, relaxing gains 1.00 eV.", "Relaxing moves the nearest atoms: 2 Se by 0.07 Å inwards; 2 Te by 0.51 Å inwards. The only distance that shortens by 0.4 Å or more, to under 3.6 Å, is Te–Te, from 4.26 to 2.84 Å.", "The crystal's gap in r²SCAN+rVV10 is 2.55 eV, and the vacancy leaves 2.0 empty states in it, about 1.0 eV above the valence band.", "One Mg lies 8.5 Å away, about as far as the supercell reaches, yet its bond to one Te, which is 6.6 Å from the defect, goes from 2.74 to 2.85 Å. So the distortion may be that of the defect and its copies together, and a lone one's may differ. A learned potential (PET-OMat) gave DFT its first guesses, and found no other low minimum by pushing the atoms around this vacancy. From the undistorted crystal, DFT reached the same energy. Three further starting structures for DFT, on one of the sites, had a new bond between two of the vacancy's anions. Those gave no clearly lower form. Also relaxed: Mg1 from a starting structure with bonded anions, 1.01 eV higher (its largest move is Te's 1.23 Å, its shortest new contact is Se–Te at 2.66 Å and its highest filled level lies about 0.5 eV above the valence band); Mg2, 1.24 eV higher (its largest move is Mg's 0.16 Å); Mg1 from a starting structure with bonded anions, 1.71 eV higher (its largest move is Se's 0.93 Å, its shortest new contact is Se–Se at 2.42 Å and its highest filled level lies about 0.7 eV above the valence band)."]}, "run_times": {"this_property": ["The learned potential PET-OMat, relaxations of a supercell with a vacancy (63 atoms, 2 defect positions): 60 s on 16 vCPUs (AMD EPYC).", "r²SCAN+rVV10 relaxation in a fixed cell, 8 runs (9 k-points): from 25 s (64 atoms, 5 steps) to 2.9 min (63 atoms, 8 steps) on 16 vCPUs, summing to 12 min.", "r²SCAN+rVV10 single point, 15 runs (63 atoms): from 15 s (9 k-points) to 2.2 min (9 k-points, spin-polarised) on 16 vCPUs, summing to 15 min.", "r²SCAN+rVV10 single point, 2 runs (8 atoms): 12 s (72 k-points) and 15 s (128 k-points) on 4 vCPUs (Intel Xeon).", "Together these used 7.7 vCPU-hours.", "Its runs, timed or not, include those on the perfect crystal, but not any shared ones behind its element's energy."]}}